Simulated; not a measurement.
{"formula": "Mg2Ti3VS8", "space_group": "Cm", "property": "band gap", "method": {"name": "HSE06, without phonons or spin–orbit coupling", "program": "dft", "known_error": "In our tests on 44 magnetic insulators of 3d metals, HSE06 missed the measured gap, mostly an edge of absorption, by 0.7 eV on average, and was usually too wide."}, "notes": ["The least direct gap is taken within one spin.", "HSE06's band edges were sought on its k-mesh, at points where the ground state's bands lie at or near their edges, and where its own levels pointed to a narrower gap. So a place that symmetry doesn't fix is usually taken from those bands, and is only rough.", "HSE06 can open a false gap in a magnetic chalcogenide, pnictide or intermetallic compound of V, Cr, Fe, Co or Ni that is really a metal, or make a real gap far too wide: in one of our tests three times the measured one.", "Coordinates of k are in the reciprocal axes of the conventional cell.", "The remaining notes are on the crystal's structure and ground state.", "Without a U, r²SCAN can turn an insulating sulfide or selenide with moments into a metal, as r²SCAN did GaV₄S₈ in our tests, though most such metals had no gap in HSE06 either.", "r²SCAN can give a metal moments that are too large, or that the real one lacks, and can choose the wrong order."], "caution": "Some of these results are doubtful; see the notes after them.", "values": {"band_gap_eV": 0.81, "gap_type": "indirect", "valence_top_at": "zone-boundary point k = (0.5, 0.5, −0.5)", "conduction_bottom_at": "Γ", "least_direct_gap_eV": 1.21, "least_direct_gap_at": "near k = (0, 0.4, 0)"}, "structure": {"cell": {"a": 12.583, "b": 7.287, "c": 7.328, "beta": 125.25}, "sites": [["Mg", "2a", 0, 0, 0], ["Mg", "2a", 0.2491, 0, 0.7451], ["Ti", "2a", 0.6102, 0, 0.3857], ["Ti", "4b", 0.3577, 0.2641, 0.36], ["V", "2a", 0.6198, 0, 0.8675], ["S", "2a", 0.3686, 0, 0.1481], ["S", "2a", 0.3763, 0, 0.5974], ["S", "2a", 0.8543, 0, 0.5979], ["S", "2a", 0.8608, 0, 0.1267], ["S", "4b", 0.1031, 0.261, 0.6096], ["S", "4b", 0.1216, 0.2791, 0.1304]], "relaxed_in": "r²SCAN", "starting_structure": "a calculated one from the Materials Project"}, "ground_state": {"method": "r²SCAN", "program": "dft", "energy_above_hull_meV_per_atom": 57, "band_gap_eV": 0.0, "magnetic_order": "ferromagnetic"}, "notes_on_the_results": {"notes": ["Both edges belong to the majority spin.", "HSE06's state is the lower of two that were found with the d or f orbitals filled differently, by 2 meV per atom.", "The structure was relaxed as a metal's, since r²SCAN leaves it no gap.", "The remaining notes are on the crystal's structure and ground state.", "The crystal's relaxation began in space group R-3m with 14 atoms in the primitive cell, and didn't keep that symmetry."]}, "run_times": {"this_property": ["HSE06 single point with band energies, 2 runs (14 atoms, 60 k-points, bands at 6 k-points, spin-polarised): 83 to 86 s each on 16 vCPUs (AMD EPYC).", "PBEsol+U single point, 2 runs (14 atoms, 2×2×2 k-mesh, spin-polarised): 8 to 15 s each on 4 vCPUs.", "PBEsol+U search for the lowest filling of the orbitals (14 atoms, 2×2×2 k-mesh, spin-polarised, light settings): 2.0 min on 4 vCPUs (Intel Xeon).", "Together these used 55 vCPU-minutes."]}}